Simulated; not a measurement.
{"material": "amorphous Sc₀.₆Mg₀.₄O₁.₁₁N₀.₁₂ on 4H-SiC", "family": "amorphous insulators on GaN and silicon carbide", "design": {"channel": "4H-SiC", "host": "Sc", "guest": "Mg", "share": 0.4, "nitrogen": 0.1}, "what": "one cell of amorphous Sc₀.₆Mg₀.₄O₁.₁₁N₀.₁₂", "formula": "Mg20Sc30N6O56", "method": "Quenched from the melt with the learned potential PET-MAD, which also gave the vibrations, and relaxed with its cell in r²SCAN (our DFT code). The gap with vibrations is from one snapshot, so its difference from the gap at rest is noisy. A gap is at Γ. It passes over one filled level for every 20 anions, and up to as many empty ones that are spread over fewer than ten atoms. The optical permittivity is from r²SCAN in VASP.", "check_against_measurements": {"summary": "Barriers for holes were compared with 18 photoemission values from three groups, mostly of simple oxides on GaN. A change of insulator within one group's values was 0.63 eV off, against 1.03 eV for predicting no change, but among the metal oxides alone it was hardly better than predicting no change. Barriers for electrons failed the same check (1.6 eV off, no better than no change), and oxynitrides, the interface's own dipole and the other properties are unchecked.", "properties": {"barrier for holes": {"bar": "missed, with an error in a change of 0.63 eV, where 0.5 was allowed and predicting no change gives 1.03", "least_change_taken_as_resolved": "0.65 eV"}}, "failed": {"barrier for electrons": "an error in a change of 1.63 eV, against a bar of 0.50 and 1.60 for predicting no change"}}, "known_limit": "Against 12 measured cases on GaN and SiC, ten of this method's conduction edges were within about 0.8 eV, as often high as low. MgO's was about 3 eV too low, and that of an oxide of Al and Ti 1.5 eV too high. So a change in the barrier for electrons between insulators was no better than predicting none.", "caveats": ["By our own rule, a cell is partly crystallised if its cations' strongest Bragg peak is over half a perfect crystal's. Glassy ones have 0.15 to 0.4 of it, and some lie between.", "The hybrid's gaps of these glasses can miss those of real films by about 2 eV either way. Silica's is 9.9 eV against a measured 8.9 (Afanas'ev and Stesmans, 2000), and MgO's barriers on GaN are 2.3 eV for holes and 0.1 for electrons, against a measured 1.2 and 2.8 (Supardan and colleagues, 2019)."], "quench_ps": 14.4, "partly_crystallised": false, "density_g_cm3": 3.464, "optical_permittivity_zz": 3.988, "gap_ev": {"r2scan": 3.466, "hse06": 4.317, "dielectric_dependent_pbe0": 5.057, "dielectric_dependent_pbe0_with_vibrations": 4.512}, "cations": {"Mg": {"anions_around": 4.85, "median_bond_angstrom": 2.046}, "Sc": {"anions_around": 5.533, "median_bond_angstrom": 2.11}}, "largest_force_left_ev_angstrom": 0.029, "structure_from_learned_potential": {"lattice_angstrom": [[11.05, 0.0, 0.0], [0.0, 11.05, 0.0], [0.0, 0.0, 11.05]], "sites_fractional": [["N", 0.0051, 0.5977, 0.6227], ["O", 0.2953, 0.9372, 0.2315], ["Sc", 0.1416, 0.2472, 0.9737], ["Sc", 0.6664, 0.7615, 0.101], ["Mg", 0.2388, 0.8923, 0.0616], ["O", 0.4233, 0.5848, 0.8346], ["O", 0.3555, 0.8, 0.95], ["Mg", 0.6254, 0.1081, 0.7752], ["Mg", 0.1723, 0.9387, 0.3664], ["O", 0.237, 0.8944, 0.5207], ["Mg", 0.7562, 0.6177, 0.9233], ["O", 0.4389, 0.7991, 0.6586], ["Sc", 0.0328, 0.7562, 0.7562], ["Mg", 0.7703, 0.7322, 0.4629], ["Mg", 0.8238, 0.5528, 0.6757], ["Mg", 0.5431, 0.3376, 0.6341], ["Sc", 0.0627, 0.4719, 0.7551], ["O", 0.789, 0.34, 0.0147], ["Mg", 0.4247, 0.4132, 0.8968], ["O", 0.2798, 0.5572, 0.1165], ["O", 0.9041, 0.389, 0.7386], ["O", 0.3102, 0.2813, 0.2892], ["Sc", 0.3273, 0.1309, 0.1657], ["Sc", 0.3772, 0.4046, 0.1606], ["O", 0.9367, 0.9161, 0.8434], ["O", 0.7288, 0.5844, 0.0921], ["O", 0.1574, 0.6322, 0.8366], ["Mg", 0.9329, 0.8455, 0.0098], ["O", 0.0016, 0.2553, 0.1801], ["O", 0.0071, 0.5645, 0.1705], ["O", 0.0925, 0.7885, 0.0813], ["O", 0.7097, 0.7203, 0.6381], ["O", 0.7114, 0.9764, 0.6801], ["O", 0.4356, 0.0354, 0.0393], ["Sc", 0.0539, 0.0491, 0.798], ["Sc", 0.1874, 0.5964, 0.2668], ["Sc", 0.0709, 0.615, 0.9978], ["O", 0.5565, 0.512, 0.5707], ["O", 0.9877, 0.306, 0.4457], ["O", 0.6901, 0.5183, 0.7971], ["O", 0.633, 0.9245, 0.1709], ["Mg", 0.9423, 0.4058, 0.097], ["Sc", 0.4699, 0.9063, 0.2625], ["Sc", 0.9711, 0.4961, 0.468], ["N", 0.6545, 0.7885, 0.9155], ["Sc", 0.5815, 0.89, 0.5557], ["Sc", 0.8511, 0.9897, 0.5496], ["Sc", 0.4089, 0.2048, 0.4405], ["Sc", 0.8388, 0.2768, 0.5998], ["O", 0.4607, 0.0245, 0.7892], ["Sc", 0.1011, 0.19, 0.5318], ["O", 0.696, 0.2556, 0.7116], ["O", 0.1397, 0.4663, 0.3806], ["O", 0.2709, 0.6278, 0.6159], ["O", 0.6733, 0.1025, 0.9506], ["Mg", 0.0039, 0.7685, 0.2447], ["Mg", 0.0363, 0.7419, 0.4999], ["O", 0.7441, 0.1407, 0.2217], ["Mg", 0.8295, 0.5979, 0.2442], ["O", 0.7957, 0.4155, 0.267], ["N", 0.5867, 0.2693, 0.4596], ["Sc", 0.2676, 0.4768, 0.5201], ["O", 0.2117, 0.1619, 0.8253], ["O", 0.5333, 0.4486, 0.2674], ["O", 0.1723, 0.0712, 0.0732], ["O", 0.1508, 0.7483, 0.3579], ["O", 0.5072, 0.4667, 0.038], ["O", 0.4827, 0.7951, 0.4069], ["Sc", 0.3056, 0.7176, 0.7808], ["O", 0.1342, 0.1224, 0.3564], ["Mg", 0.2931, 0.2648, 0.6945], ["Sc", 0.8037, 0.9466, 0.2532], ["Sc", 0.3237, 0.9785, 0.6554], ["Sc", 0.7783, 0.8362, 0.7788], ["O", 0.9038, 0.0037, 0.0977], ["O", 0.8031, 0.4454, 0.5283], ["Mg", 0.8597, 0.2559, 0.3165], ["Sc", 0.5068, 0.6299, 0.3117], ["O", 0.186, 0.8892, 0.7625], ["Mg", 0.5964, 0.089, 0.1159], ["O", 0.9793, 0.1662, 0.9153], ["Mg", 0.3841, 0.1531, 0.9006], ["O", 0.4915, 0.0353, 0.514], ["O", 0.9401, 0.843, 0.6083], ["O", 0.3405, 0.5893, 0.3799], ["Mg", 0.4157, 0.6387, 0.0191], ["Sc", 0.644, 0.1124, 0.396], ["O", 0.2695, 0.1336, 0.5772], ["Mg", 0.7622, 0.3595, 0.8391], ["O", 0.6793, 0.6269, 0.3533], ["N", 0.7249, 0.9165, 0.4289], ["Sc", 0.6524, 0.4383, 0.4198], ["O", 0.9884, 0.9358, 0.316], ["O", 0.3752, 0.3434, 0.5534], ["Sc", 0.5629, 0.6203, 0.7076], ["O", 0.4473, 0.2839, 0.785], ["Sc", 0.3264, 0.7448, 0.4926], ["O", 0.4921, 0.7298, 0.161], ["O", 0.9208, 0.6628, 0.3871], ["O", 0.488, 0.0993, 0.2719], ["Sc", 0.8312, 0.1524, 0.0193], ["Sc", 0.6621, 0.4261, 0.1284], ["Mg", 0.1271, 0.3015, 0.3086], ["O", 0.1534, 0.3625, 0.6388], ["O", 0.8148, 0.1493, 0.4619], ["O", 0.0672, 0.4224, 0.9565], ["Sc", 0.0416, 0.0723, 0.1952], ["O", 0.8387, 0.782, 0.1706], ["N", 0.9214, 0.6792, 0.8874], ["N", 0.3251, 0.2774, 0.0346], ["O", 0.9787, 0.117, 0.6414], ["Sc", 0.4992, 0.9079, 0.9214]]}, "structure_after_r2scan": {"lattice_angstrom": [[11.128, 0.07, 0.002], [0.07, 11.086, -0.039], [0.002, -0.039, 10.94]], "sites_fractional": [["N", 0.0062, 0.598, 0.6219], ["O", 0.3028, 0.943, 0.239], ["Sc", 0.1429, 0.2457, 0.9697], ["Sc", 0.6606, 0.7679, 0.105], ["Mg", 0.2427, 0.8879, 0.0669], ["O", 0.4248, 0.579, 0.837], ["O", 0.3524, 0.7936, 0.951], ["Mg", 0.6211, 0.117, 0.776], ["Mg", 0.1736, 0.9396, 0.3701], ["O", 0.2192, 0.8847, 0.5312], ["Mg", 0.7555, 0.6227, 0.9264], ["O", 0.4265, 0.8051, 0.6693], ["Sc", 0.0271, 0.7546, 0.7575], ["Mg", 0.7727, 0.7357, 0.468], ["Mg", 0.8281, 0.5512, 0.6782], ["Mg", 0.5438, 0.3366, 0.6315], ["Sc", 0.0659, 0.47, 0.754], ["O", 0.7941, 0.3445, 0.0156], ["Mg", 0.4229, 0.4056, 0.8975], ["O", 0.2853, 0.5533, 0.1168], ["O", 0.908, 0.389, 0.7384], ["O", 0.3069, 0.2802, 0.2858], ["Sc", 0.3309, 0.1319, 0.1573], ["Sc", 0.3824, 0.4021, 0.1615], ["O", 0.9268, 0.9183, 0.845], ["O", 0.7225, 0.5891, 0.0948], ["O", 0.1525, 0.6292, 0.8354], ["Mg", 0.9321, 0.8464, 0.0114], ["O", 0.0034, 0.2549, 0.1804], ["O", 0.0083, 0.5659, 0.1715], ["O", 0.0939, 0.7885, 0.0819], ["O", 0.6993, 0.7272, 0.6391], ["O", 0.7037, 0.9814, 0.6802], ["O", 0.4363, 0.0303, 0.0275], ["Sc", 0.047, 0.046, 0.8029], ["Sc", 0.1905, 0.5941, 0.2668], ["Sc", 0.0686, 0.6153, 0.9983], ["O", 0.5565, 0.5102, 0.5725], ["O", 0.9891, 0.3071, 0.4491], ["O", 0.695, 0.5219, 0.798], ["O", 0.6323, 0.9291, 0.184], ["Mg", 0.9455, 0.4065, 0.0982], ["Sc", 0.475, 0.9234, 0.2882], ["Sc", 0.9707, 0.4994, 0.4644], ["N", 0.6487, 0.7914, 0.9155], ["Sc", 0.5797, 0.8927, 0.5555], ["Sc", 0.8471, 0.9928, 0.553], ["Sc", 0.412, 0.2026, 0.4307], ["Sc", 0.8417, 0.2792, 0.5981], ["O", 0.4575, 0.0259, 0.7762], ["Sc", 0.1032, 0.1896, 0.5354], ["O", 0.6989, 0.2592, 0.7098], ["O", 0.1399, 0.4655, 0.3806], ["O", 0.2749, 0.621, 0.6184], ["O", 0.6762, 0.1124, 0.9488], ["Mg", 0.005, 0.7658, 0.2444], ["Mg", 0.0372, 0.7486, 0.4996], ["O", 0.7488, 0.1457, 0.2152], ["Mg", 0.8268, 0.602, 0.2449], ["O", 0.7996, 0.4188, 0.2683], ["N", 0.5897, 0.2692, 0.4577], ["Sc", 0.2699, 0.4727, 0.518], ["O", 0.2126, 0.1527, 0.8179], ["O", 0.5357, 0.4509, 0.2686], ["O", 0.1747, 0.0701, 0.0726], ["O", 0.1536, 0.7467, 0.356], ["O", 0.5109, 0.4575, 0.0363], ["O", 0.4808, 0.7907, 0.4187], ["Sc", 0.3035, 0.7064, 0.7844], ["O", 0.1314, 0.1222, 0.3588], ["Mg", 0.2988, 0.2577, 0.6891], ["Sc", 0.8083, 0.9466, 0.255], ["Sc", 0.3022, 0.973, 0.67], ["Sc", 0.7719, 0.8415, 0.7785], ["O", 0.906, 0.0049, 0.0991], ["O", 0.8049, 0.4476, 0.5286], ["Mg", 0.8641, 0.2583, 0.3154], ["Sc", 0.5079, 0.6328, 0.3158], ["O", 0.1728, 0.8897, 0.7737], ["Mg", 0.5952, 0.0848, 0.1067], ["O", 0.9813, 0.1677, 0.92], ["Mg", 0.384, 0.1494, 0.8949], ["O", 0.4948, 0.0261, 0.4668], ["O", 0.9281, 0.8393, 0.6106], ["O", 0.3408, 0.5875, 0.381], ["Mg", 0.4204, 0.6348, 0.0225], ["Sc", 0.6498, 0.1178, 0.3852], ["O", 0.2746, 0.1261, 0.5704], ["Mg", 0.7651, 0.3616, 0.8394], ["O", 0.6802, 0.6294, 0.3585], ["N", 0.7259, 0.917, 0.4313], ["Sc", 0.654, 0.44, 0.4208], ["O", 0.9913, 0.9341, 0.3174], ["O", 0.3775, 0.3386, 0.5487], ["Sc", 0.5644, 0.6187, 0.7102], ["O", 0.4511, 0.2784, 0.7816], ["Sc", 0.322, 0.7417, 0.4962], ["O", 0.4935, 0.7281, 0.164], ["O", 0.9216, 0.6667, 0.3872], ["O", 0.4913, 0.118, 0.2554], ["Sc", 0.8309, 0.1564, 0.0248], ["Sc", 0.665, 0.4273, 0.1289], ["Mg", 0.127, 0.2999, 0.3099], ["O", 0.1587, 0.3589, 0.6394], ["O", 0.8175, 0.15, 0.4585], ["O", 0.0696, 0.4216, 0.9562], ["Sc", 0.0442, 0.0716, 0.1952], ["O", 0.8381, 0.7843, 0.1692], ["N", 0.9201, 0.6807, 0.891], ["N", 0.326, 0.2768, 0.0278], ["O", 0.98, 0.1148, 0.6414], ["Sc", 0.4892, 0.8999, 0.9056]]}, "run_times": ["r²SCAN and HSE06 on the channel's crystal in our DFT code (8 atoms): 8 s on 16 vCPUs (Intel Xeon).", "melt, quench and vibrations of the glass with PET-MAD, 6 runs (112 atoms): 1,829 to 2,028 s each on 4 vCPUs (AMD EPYC).", "r²SCAN relaxation of the glass in our DFT code, 6 runs (112 atoms): 123 to 579 s each on 16 vCPUs (Intel Xeon).", "levels of the glass in our DFT code, once with HSE06 and twice with dielectric-dependent PBE0, 6 runs (112 atoms): 379 to 785 s each on 16 vCPUs (Intel Xeon).", "melt and quench of the insulator on the channel with PET-MAD, 10 runs (287 atoms): 539 to 2,625 s each on 16 vCPUs (AMD EPYC, Intel Xeon).", "r²SCAN relaxation of the stack in our DFT code, 10 runs (383 atoms): 215 to 644 s each on 16 vCPUs (Intel Xeon)."]}